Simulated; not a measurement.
{"property": "how strain changes a hop's barrier", "host": "zircon-type ZrSiO4", "formula": "ZrSiO4", "defect": "an interstitial In", "symbol": "In_i", "method": "Plane-wave PAW DFT, in a supercell of 180 sites with one k-point away from Γ, Gaussian smearing of 0.01 eV and no symmetry, at 0 K and without vibrations, dispersion or spin–orbit coupling. The starts are the lowest form and the highest saddle of the lowest path for long-range travel that a search with elastic bands had found in r²SCAN, without strain and with an older build. r²SCAN relaxed the atoms to 0.005 eV/Å without strain, and to 0.01 at each strain of the series. The saddle, to twice those forces, came from a minimum-mode search that tested its curvature and order once but not its ends, and was mostly followed by relaxations across that mode and our own Newton steps along it. HSE06 and PBEsol each moved the atoms again, without strain. Each method has its own lattice and elastic constants, and its cutoff's middle is 570 eV in r²SCAN, 510 eV in HSE06 and 510 eV in PBEsol. Each relaxed cell was searched for lower electronic states. A strained one starts from the unstrained structure and magnetic order, so another form may come lower under strain. Dipoles come from the stress less the perfect supercell's, averaged over the defect's own symmetry. Charged formation energies have Kumagai and Oba's correction, with r²SCAN's static permittivity and its slope in the strain. Their dipoles take the band edge's own slope, in place of the program's estimated offset. A barrier is a plain difference of energies.", "known_error": "This kind missed its check against measurements. The main methods missed five measured migration volumes, all small, by 93% of their mean size on average. Only one was in a host with a gap, germanium, where r²SCAN has the right sign but over twice the size. No saddle's anisotropy was checked. A migration volume can depend on the supercell's size, mostly in oxides and Ge. In r²SCAN a larger supercell changed 13 of 77 migration volumes by over 10% and 0.5 Å³, with a median of 19% among those. Ten of them were among the 32 in oxides, and two among the five in Ge.", "definitions": "Strain and stress are positive in tension. The conventional cell's a lies along x and its b in the plane of x and y, and tensors are listed as xx, yy, zz, yz, xz and xy. The elastic dipole is minus the formation energy's slope in the strain, with the atoms' chemical potentials fixed. The relaxation volume is that energy's slope in the pressure, where 1 Å³ is 6.24 meV/GPa. It's the crystal's change of volume at a fixed number of sites. An atom's listed neighbours are only its nearest, and may leave out bonds that are over about a tenth longer. A charged defect's values depend on where its electrons go, and have the Fermi level tied to the valence band's top unless they name the conduction band. Where a strain splits either edge, dipoles and slopes take its mean. The barrier is the saddle's energy over the lowest form's, which needn't lie beside it, and leaves out the defect's formation. The migration dipole is the saddle's less the mean over the lowest form's orientations, and a positive migration volume means that pressure raises the barrier. Under biaxial strain the crystal is a film on the named plane with a free face, and under uniaxial stress a bar along the named direction with free sides, both by linear elasticity. Slopes are for the printed orientation under each equivalent plane or direction. The series takes at each sign the one that lowers the energy most, as if the defect could turn, and does so for the form and the saddle separately, so it gives the easiest copy of this hop, which needn't be enough for long-range travel. The barrier's slopes hold only while a strain splits the lowest form's orientations by less than kT.", "notes": ["This charge needn't be the stable one at a given Fermi level.", "Without strain, one such path runs only along one line, or any equivalent one, and the search found none as low that spreads further."], "host_crystal": {"space_group": "I4_1/amd", "a_b_c_Å": {"r²SCAN": [6.623, 6.623, 5.988], "HSE06": [6.616, 6.616, 5.966], "PBEsol": [6.616, 6.616, 5.976]}, "volume_per_atom_Å3": {"r²SCAN": 10.94, "HSE06": 10.88, "PBEsol": 10.9}, "bulk_modulus_GPa": {"r²SCAN": 223, "HSE06": 223, "PBEsol": 217}, "elastic_constants_in_r²SCAN_GPa": {"C11": 417, "C12": 66, "C13": 154, "C33": 480, "C44": 110, "C66": 49}, "band_gap_eV": {"r²SCAN": 5.24, "HSE06": 6.49, "PBEsol": 4.7}, "gap_under_pressure_meV_per_GPa": {"r²SCAN": 27.6, "HSE06": 27.5, "PBEsol": 25.8}}, "lowest_form": {"charge": 1, "net_spin_μB": 0, "structure_in_r²SCAN": {"point_group_within_0.1_Å": "2", "in_words": "One In lies between the sites, with 4 O at 2.17 to 2.31 Å, 2 O at 2.59 to 2.60 Å, 2 Si at 2.70 Å and 2 Zr at 2.72 to 2.73 Å. The host's other largest moves are O by 0.49 Å, O by 0.48 Å, O by 0.47 Å and O by 0.46 Å.", "nearest_atoms_Å": ["In 0.00 0.00 0.00", "O -0.59 -2.06 0.32", "O -0.58 2.06 -0.33", "O -1.58 -0.46 -1.62", "O -1.58 0.47 1.61", "O 2.21 0.45 1.27", "O 2.21 -0.44 -1.29", "Si -1.80 -1.86 -0.76", "Si -1.80 1.86 0.75", "Zr 1.96 -1.73 0.76", "Zr 1.96 1.74 -0.77"]}, "Bader_charges_and_volumes_in_r²SCAN": "In +1.02 e and 14.5 Å³; the perfect host's O -1.52 e and 13.3 Å³; the perfect host's Si +3.32 e and 2.8 Å³; the perfect host's Zr +2.77 e and 9.6 Å³", "elastic_dipole_eV": {"r²SCAN": [36.9, 22.1, 15.0, 2.6, 0.0, 0.0], "HSE06": [38.2, 21.3, 15.4, 2.7, 0.0, 0.0], "PBEsol": [33.3, 20.7, 14.0, 2.5, 0.0, 0.0]}, "relaxation_volume_Å3": {"r²SCAN": 19.0, "HSE06": 19.3, "PBEsol": 17.9}, "relaxation_volume_with_the_Fermi_level_at_the_conduction_band_Å3": {"r²SCAN": 23.4, "HSE06": 23.7, "PBEsol": 22.0}}, "saddle": {"charge": 1, "net_spin_μB": 0, "structure_in_r²SCAN": {"point_group_within_0.1_Å": "2", "in_words": "One In lies between the sites, with 2 O at 2.16 to 2.17 Å, 2 O at 2.35 Å, 1 Si at 2.63 Å, 1 Zr at 2.64 Å and 2 Zr at 2.96 to 2.97 Å. One O has 1 Si at 1.62 Å and 1 Zr at 2.34 Å, and lies 0.55 Å from a site of O, which in the perfect crystal has 3 neighbours at a mean 2.01 Å. The host's other largest moves are O by 0.54 Å and Si by 0.37 Å.", "nearest_atoms_Å": ["O 1.12 0.26 -0.23", "In -1.12 -0.26 0.23", "Si 0.75 1.44 -1.26", "O -2.97 0.28 -0.76", "O -1.66 1.58 1.24", "Zr 0.77 1.43 1.77", "O -1.63 -2.50 0.72", "Zr 0.74 -2.12 0.25", "Si -2.98 1.60 0.24", "Zr -2.81 -2.16 -1.28"]}, "Bader_charges_and_volumes_in_r²SCAN": "In +0.99 e and 14.6 Å³; O -1.53 e and 12.3 Å³", "elastic_dipole_eV": {"r²SCAN": [29.7, 29.7, 15.5, -1.1, -1.1, 0.8], "HSE06": [30.2, 30.2, 16.0, -0.9, -0.9, 1.3], "PBEsol": [26.6, 26.6, 14.4, -1.4, -1.4, -0.2]}, "relaxation_volume_Å3": {"r²SCAN": 19.1, "HSE06": 19.6, "PBEsol": 17.7}, "relaxation_volume_with_the_Fermi_level_at_the_conduction_band_Å3": {"r²SCAN": 23.6, "HSE06": 24.0, "PBEsol": 21.9}}, "hop": {"largest_moves_between_its_ends": "In by (0.1, 0.1, -1.5) Å", "barrier_eV": {"r²SCAN": 0.18, "HSE06": 0.2, "PBEsol": 0.12}, "migration_dipole_eV": {"r²SCAN": [0.2, 0.2, 0.5, -1.1, -1.1, 0.8], "HSE06": [0.5, 0.5, 0.7, -0.9, -0.9, 1.3], "PBEsol": [-0.4, -0.4, 0.4, -1.4, -1.4, -0.2]}, "migration_volume_Å3": {"r²SCAN": 0.2, "HSE06": 0.4, "PBEsol": -0.2}, "slopes_of_the_barrier": {"meV_per_%_of_biaxial_strain": {"(0 0 1)": {"r²SCAN": -1, "HSE06": -5, "PBEsol": 11}}, "meV_per_%_of_strain_under_uniaxial_stress": {"[1 0 0], [0 1 0]": {"r²SCAN": 0, "HSE06": -2, "PBEsol": 5}}}, "classical_rates_with_an_assumed_prefactor_of_1e13_per_s": {"at_400_°C": "A method's barrier is under 3 kT, so such a rate doesn't apply."}}, "agreement_of_the_methods": "Each of the defect's volumes and slopes has 3 methods. Of the 5 that aren't close to zero, they differ on the sign of 1 (the biaxial slope for the barrier on (0 0 1)), and their range is a median 9% of the largest size.", "series_in_r²SCAN": {"hydrostatic_pressure": {"volume_change_%": [-1.5, 0.0, 1.5], "pressure_GPa": [3.48, 0.0, -3.21], "lowest_form": {"mean_distance_from_In_to_its_4_nearest_O_Å": [2.226, 2.238, 2.25]}, "saddle": {"mean_distance_from_In_to_its_4_nearest_O_Å": [2.254, 2.256, 2.258]}, "barrier_eV": [0.183, 0.181, 0.175]}, "biaxial_strain_on_(0 0 1)": {"strain_%": [-2.0, -1.0, 0.0, 1.0, 2.0], "stress_GPa": [-8.51, -4.05, 0.0, 3.64, 6.89], "volume_change_per_unit_strain": 1.36, "lowest_form": {"mean_distance_from_In_to_its_4_nearest_O_Å": [2.208, 2.222, 2.238, 2.255, 2.273]}, "saddle": {"mean_distance_from_In_to_its_4_nearest_O_Å": [2.247, 2.251, 2.256, 2.263, 2.271]}, "barrier_eV": [0.171, 0.179, 0.181, 0.177, 0.169]}, "uniaxial_stress_along_[1 0 0]_unless_another_is_named": {"strain_%": [-1.0, 0.0, 1.0], "stress_GPa": [-3.81, 0.0, 3.53], "volume_change_per_unit_strain": 0.65, "lowest_form": {"direction": ["[0 1 0]", null, "[1 0 0]"], "mean_distance_from_In_to_its_4_nearest_O_Å": [2.231, 2.238, 2.247]}, "saddle": {"mean_distance_from_In_to_its_4_nearest_O_Å": [2.257, 2.256, 2.265]}, "barrier_eV": [0.261, 0.181, 0.269]}}, "run_times": ["r²SCAN relaxation and search for lower states of the perfect supercell, in the DFT code (180 atoms): 416 s on 8 vCPUs (AMD EPYC).", "r²SCAN relaxation and search for lower states, in the DFT code (181 atoms): 563 s on 8 vCPUs (AMD EPYC 9755).", "r²SCAN relaxations and searches for lower states under strain of the perfect supercell, in the DFT code, 4 runs (180 atoms): 612 to 976 s each on 8 vCPUs (AMD EPYC).", "r²SCAN relaxations and searches for lower states under strain, in the DFT code (181 atoms): 5,376 s on 8 vCPUs (AMD EPYC 9755).", "r²SCAN saddle search and search for lower states, in the DFT code (181 atoms): 2,243 s on 8 vCPUs (AMD EPYC 9755).", "r²SCAN saddle searches and searches for lower states under strain, in the DFT code (181 atoms): 5,087 s on 8 vCPUs (AMD EPYC 9755).", "HSE06 relaxation and search for lower states of the perfect supercell, in the DFT code (180 atoms): 40 s on one H100.", "HSE06 relaxation and search for lower states, in the DFT code (181 atoms): 39 s on one H100.", "HSE06 saddle search and search for lower states, in the DFT code (181 atoms): 41 s on one H100.", "PBEsol relaxation and search for lower states of the perfect supercell, in the DFT code (180 atoms): 130 s on 8 vCPUs (AMD EPYC).", "PBEsol relaxation and search for lower states, in the DFT code (181 atoms): 158 s on 8 vCPUs (AMD EPYC 9755).", "PBEsol saddle search and search for lower states, in the DFT code (181 atoms): 188 s on 8 vCPUs (AMD EPYC 9755)."]}